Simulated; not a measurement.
{"formula": "InAs", "crystal": "InAs", "space_group": "F-43m", "property": "how much a point defect lowers the lattice thermal conductivity", "of": {"defect": "a vacancy on As's site", "site": "4c (0.25, 0.25, 0.25)", "charge": 3, "unpaired_electrons": 0, "masses_amu": {"As": 74.9}, "1e20_per_cm3_as_percent_of_the_atoms": 0.29}, "series": ["Defects on As's site in InAs, at a charge of +3, as scatterers of heat", "A vacancy on As's site in InAs, at each charge, as a scatterer of heat", "A vacancy on As's site in different crystals, at a charge of +3, as a scatterer of heat"], "method": {"programs": "VASP 6.6.1 for the forces, phono3py 4.13 for three-phonon scattering and the Boltzmann equation, FourPhonon 1.3 for four-phonon scattering, and our own scripts for the sum over the three lowest branches, isotope scattering (by Tamura's formula), relaxations, force constants and T-matrix", "steps": ["The defect was relaxed in r²SCAN from only 3 starting structures, which ended within 0.01 eV of each other, and the lowest was kept, so a lower structure may have been missed. Its charge and spin were chosen to give a closed shell, and we haven't checked that this charge is the stable one at any Fermi level.", "It was relaxed in r²SCAN in supercells of 64 and 216 sites, and from r²SCAN's structure in HSE06 and in PBEsol in 64, each at that method's own lattice constants, in a uniform background charge. Since one k-point can distort a defect in the small supercell, r²SCAN relaxed it there with 4 symmetric ones, and the force that one alone then leaves was taken out of the other two methods' relaxations. Its distances and stretching constants are given for the large supercell in r²SCAN, and for the small one in the other two.", "In each of those, force constants were calculated for the first neighbours of the vacant site, and for any far-moved or spin-bearing atoms and their neighbours, by moves of ±0.02 Å, with symmetry used for equivalent atoms. HSE06 and PBEsol take the change from the small supercell to the large one from r²SCAN. Further out, to about 12 Å, the change in the force constants comes from the defect's strain and the pure crystal's third-order constants.", "Each phonon's rate of scattering is the T-matrix's, which holds to all orders for one defect in an endless crystal (after Mingo and others, 2010). It's averaged over the defect's orientations, multiplied by the concentration, and added to the phonon's other rates. A rate that is given for a frequency is a weighted mean over the phonons within about 12% of it, each scaled to it as the fourth power (or within about 20% and as the square, for the pure crystal's). So near a sharp resonance it can be far from the rate at that very frequency. Mass and bonds interfere, so their separate parts don't add up to the whole. A resonance here is a frequency at which one scattering channel's phase shift rises through an odd multiple of π/2, where that channel scatters as strongly as it can. It may be sharp or very broad, and is counted only if the shift goes on by at least 0.1π before it falls back. The shifts are found with the crystal's spectrum smoothed over about 0.2% of its highest frequency, so a resonance that needs a sharper feature of that spectrum, such as a flat band's edge, isn't counted. In 200 tests on coarser grids of frequencies and wavevectors, 96% gave the same result within 3%. In the others the lowest resonance moved by up to 60%, or was found on only one grid.", "The pure crystal was relaxed in each method, at 0 K and with no thermal expansion. HSE06's was relaxed in r²SCAN with the hybrid's change in the forces and stress added, as found in a supercell of 64 atoms.", "Its harmonic force constants come from moving each atom by ±0.02 Å, in r²SCAN in a supercell of 216 atoms. HSE06's and PBEsol's are those, plus the method's own difference from r²SCAN in 64 atoms. Each supercell has one k-point, away from Γ, and a cutoff of 420 eV. The host's In has its d shell in the PAW core. The dipoles' long-range part has VASP's Born charges in PBEsol, and the electronic permittivity in HSE06 from our DFT code. It's multiplied by 1.01 in HSE06 and 0.86 in PBEsol, as fitted to their distant force constants.", "Its third- and fourth-order constants were fitted to the forces in small, randomly shaken supercells, in r²SCAN and in PBEsol. HSE06 has no fit of its own. It takes r²SCAN's, with the third order multiplied by 1.03, the ratio of the two methods' cubic forces in one shaken supercell.", "The conductivity is the lattice's alone, with three-phonon, four-phonon and natural isotope scattering, and is a mean over directions unless one is named. Relaxation times were summed over a mesh of 29,791 wavevectors, except in the three lowest branches, which our own script summed over 6,000 distinct ones that crowd towards Γ. There the three- and four-phonon rates are interpolated, with the three-phonon ones near Γ calculated on meshes two and four times as fine. For longer waves than were calculated, both are taken to fall as the square of the frequency. What the full solution of the Boltzmann equation adds to the relaxation times' result was taken from a mesh of 9,261 wavevectors, and the tunnelling between branches was added."], "known_error": "This method missed our pass mark against measurements at 300 K. For 11 impurities that give few free carriers, r²SCAN's added thermal resistivity is typically off by a factor of 1.6, either way, where the mark was 1.5. The worst three are off by 2.5 to 3, and the conductivity itself typically by 22%. Of 21 pairs of their samples that differ clearly, 15 are in the right order. A twelfth impurity gave no result. It's much worse for dopants that give free carriers. For five in Si, 3C-SiC and GaN, the measured added resistivity is typically four times r²SCAN's, and can be far more, probably because the carriers' own scattering is left out. So these values aren't those of a crystal with that many free carriers. The change in the force constants is cut off beyond the nearest atoms, in every method alike. Against r²SCAN's own forces for a frozen sound wave, on ten dopants, that put the bonds' part of the scattering off by about 10% in the middle of the acoustic band, and by a typical factor of 1.5 (2.7 at worst) at the lowest frequencies tested, either way. Against published calculations of 12 defects, r²SCAN's added resistivity is within 40% for nine. For three shallow dopants it's about two to four times smaller than theirs, which we haven't explained."}, "results": {"r²SCAN": {"mean_conductivity_at_300_K_without_free_carriers_W_per_m_K": {"pure": 25.3, "1e17 per cm³": 25.1, "1e18 per cm³": 23.9, "1e19 per cm³": 17.9, "1e20 per cm³": 9.25, "1e21 per cm³": 3.83}, "defects_per_cm3_that_lower_it_by": {"a tenth": 2e+18, "half": 3.8e+19}, "with_1e20_defects_per_cm3": {"fall_at_300_K_percent": 63, "added_thermal_resistivity_at_300_K_m_K_per_kW": 69, "other_conductivities_W_per_m_K": {"at 200 K": {"pure": 42.9, "with_defects": 12.5}, "at 400 K": {"pure": 17.5, "with_defects": 7.42}, "at 600 K": {"pure": 10.3, "with_defects": 5.36}, "with boundaries that limit free paths to 20 nm, at 300 K": {"pure": 3.37, "with_defects": 2.16}, "with boundaries that limit free paths to 100 nm, at 300 K": {"pure": 7.73, "with_defects": 3.51}, "with boundaries that limit free paths to 1000 nm, at 300 K": {"pure": 16.4, "with_defects": 5.31}}, "below_which_half_of_the_heat_is_carried_by_relaxation_times_at_300_K": {"frequency_THz": {"pure": 1.1}, "free_path_nm": {"pure": 420}}, "mean_scattering_rates_of_phonons_at_300_K_per_ns": {"0.5 THz": {"by_the_defects": 1.0, "in_the_pure_crystal": 2.8}, "1 THz": {"by_the_defects": 37, "in_the_pure_crystal": 5.0}, "1.5 THz": {"by_the_defects": 110, "in_the_pure_crystal": 29}, "2 THz": {"by_the_defects": 94, "in_the_pure_crystal": 100}}}, "lowest_resonance": {"frequency_THz": 1.5}, "the_neighbours_of_the_empty_site": [{"to": "4 In", "distance_Å": 3.25}], "As's_neighbours_in_the_pure_crystal": [{"to": "4 In", "distance_Å": 2.65, "stretching_constant_eV_per_Å2": 5.2}]}, "HSE06": {"mean_conductivity_at_300_K_without_free_carriers_W_per_m_K": {"pure": 28.4, "1e17 per cm³": 28.3, "1e18 per cm³": 26.9, "1e19 per cm³": 20.2, "1e20 per cm³": 10.4, "1e21 per cm³": 4.26}, "defects_per_cm3_that_lower_it_by": {"a tenth": 2.1e+18, "half": 3.8e+19}, "with_1e20_defects_per_cm3": {"fall_at_300_K_percent": 64, "added_thermal_resistivity_at_300_K_m_K_per_kW": 61, "other_conductivities_W_per_m_K": {"at 200 K": {"pure": 47.7, "with_defects": 14.0}, "at 400 K": {"pure": 19.9, "with_defects": 8.36}, "at 600 K": {"pure": 11.9, "with_defects": 6.07}, "with boundaries that limit free paths to 20 nm, at 300 K": {"pure": 3.5, "with_defects": 2.26}, "with boundaries that limit free paths to 100 nm, at 300 K": {"pure": 8.21, "with_defects": 3.77}, "with boundaries that limit free paths to 1000 nm, at 300 K": {"pure": 18.0, "with_defects": 5.87}}, "below_which_half_of_the_heat_is_carried_by_relaxation_times_at_300_K": {"frequency_THz": {"pure": 1.1}, "free_path_nm": {"pure": 470}}, "mean_scattering_rates_of_phonons_at_300_K_per_ns": {"0.5 THz": {"by_the_defects": 0.84, "in_the_pure_crystal": 2.5}, "1 THz": {"by_the_defects": 26, "in_the_pure_crystal": 4.1}, "1.5 THz": {"by_the_defects": 110, "in_the_pure_crystal": 23}, "2 THz": {"by_the_defects": 100, "in_the_pure_crystal": 88}}}, "lowest_resonance": {"frequency_THz": 1.6}, "the_neighbours_of_the_empty_site": [{"to": "4 In", "distance_Å": 3.23}], "As's_neighbours_in_the_pure_crystal": [{"to": "4 In", "distance_Å": 2.65, "stretching_constant_eV_per_Å2": 5.3}]}, "PBEsol": {"mean_conductivity_at_300_K_without_free_carriers_W_per_m_K": {"pure": 21.6, "1e17 per cm³": 21.4, "1e18 per cm³": 20.5, "1e19 per cm³": 15.6, "1e20 per cm³": 8.1, "1e21 per cm³": 3.36}, "defects_per_cm3_that_lower_it_by": {"a tenth": 2.2e+18, "half": 4.2e+19}, "with_1e20_defects_per_cm3": {"fall_at_300_K_percent": 62, "added_thermal_resistivity_at_300_K_m_K_per_kW": 77, "other_conductivities_W_per_m_K": {"at 200 K": {"pure": 37.1, "with_defects": 11.0}, "at 400 K": {"pure": 14.6, "with_defects": 6.45}, "at 600 K": {"pure": 8.51, "with_defects": 4.62}, "with boundaries that limit free paths to 20 nm, at 300 K": {"pure": 3.21, "with_defects": 2.03}, "with boundaries that limit free paths to 100 nm, at 300 K": {"pure": 7.06, "with_defects": 3.17}, "with boundaries that limit free paths to 1000 nm, at 300 K": {"pure": 14.2, "with_defects": 4.71}}, "below_which_half_of_the_heat_is_carried_by_relaxation_times_at_300_K": {"frequency_THz": {"pure": 1.0}, "free_path_nm": {"pure": 360}}, "mean_scattering_rates_of_phonons_at_300_K_per_ns": {"0.5 THz": {"by_the_defects": 1.4, "in_the_pure_crystal": 3.2}, "1 THz": {"by_the_defects": 58, "in_the_pure_crystal": 7.5}, "1.5 THz": {"by_the_defects": 100, "in_the_pure_crystal": 40}, "2 THz": {"by_the_defects": 93, "in_the_pure_crystal": 110}}}, "lowest_resonance": {"frequency_THz": 1.4}, "the_neighbours_of_the_empty_site": [{"to": "4 In", "distance_Å": 3.23}], "As's_neighbours_in_the_pure_crystal": [{"to": "4 In", "distance_Å": 2.65, "stretching_constant_eV_per_Å2": 5.2}]}}, "agreement": "At 300 K, 1e20 of these defects per cm³ lower the mean conductivity by 63% in r²SCAN, 64% in HSE06 and 62% in PBEsol. So the methods roughly agree on the added resistivity, whose largest value is 1.25 times the smallest. The lowest resonance is at 1.5 THz in r²SCAN, 1.6 THz in HSE06 and 1.4 THz in PBEsol.", "structure": {"host": {"cell_in_Å": {"r²SCAN": {"a": 6.131}, "HSE06": {"a": 6.109}, "PBEsol": {"a": 6.123}}, "sites_in_r²SCAN": [["In", "4a", 0.0, 0.0, 0.0], ["As", "4c", 0.25, 0.25, 0.25]], "starting_structure": "a measured one from the Crystallography Open Database"}, "nearby_atoms_in_r²SCAN_in_Å_from_the_empty_site_with_x_along_a_and_y_in_the_plane_of_a_and_b": [["In", -1.88, -1.88, -1.87], ["In", 1.88, 1.88, -1.88], ["In", 1.87, -1.88, 1.88], ["In", -1.88, 1.87, 1.88], ["As", 3.11, 3.11, 0.05], ["As", -3.11, -3.11, 0.05], ["As", -3.1, 0.05, -3.1], ["As", -0.05, 3.11, -3.11], ["As", 3.1, 0.05, 3.1], ["As", -0.05, -3.11, 3.11], ["As", 3.1, -3.1, -0.05], ["As", 0.05, -3.1, -3.1], ["As", 3.11, -0.05, -3.11], ["As", -3.1, 3.1, -0.05], ["As", -3.11, -0.05, 3.11], ["As", 0.05, 3.1, 3.1]]}, "notes": {"on all the methods": ["These values are for this defect alone, spread at random, with no clusters or precipitates. The higher concentrations may be far more than the crystal can dissolve.", "A charged defect comes with free carriers or with other defects that balance its charge, and their own scattering is left out, as is any heat that carriers conduct. For a shallow dopant, the free carriers can scatter more than the dopant does.", "The charge's pull on the ions is included only within the supercell. In 16 tests in r²SCAN, carrying it on to 11 Å by Coulomb's law typically raised the added resistivity by about 10% (from −4 to +21%), so it's probably a little low here, unless other charges screen that pull. The rates at the lowest frequencies typically rose by half, and at most nearly threefold, while some others fell. In 56 more tests it moved the lowest resonance by over 10% in about a tenth, and at most by a factor of two.", "Spin–orbit coupling is left out.", "In r²SCAN, the added resistivity at 1e20 per cm³ changes by 2.3% without the finest mesh of wavevectors, by relaxation times.", "The pure crystal's band gap closes, or nearly so, at Γ in r²SCAN and PBEsol. The supercells' k-points avoid Γ, and have a gap.", "The pure crystal's own force constants and scattering rates were calculated once beforehand, in 125 core-hours, which the runs below leave out.", "VASP prints its BRMIX warning once in a charged cell's first, rough run, since that starts from neutral atoms' density. That one is harmless."]}, "run_times": ["r²SCAN relaxation in VASP, 5 runs (63 to 215 atoms): 477 to 1,598 s each on 32 vCPUs (AMD EPYC).", "r²SCAN relaxation in VASP (63 atoms): 77 s on 16 vCPUs (AMD EPYC).", "r²SCAN force constants in VASP (63 atoms): 595 s on 16 vCPUs (AMD EPYC).", "the change in the force constants, and the supercell's stability, 4 runs: 1 to 2 s each on 4 vCPUs (AMD EPYC, Intel Xeon).", "r²SCAN force constants in VASP, 2 runs (215 atoms): 1,698 to 2,418 s each on 32 vCPUs (AMD EPYC, Intel Xeon).", "the T-matrix, and the Boltzmann equation in phono3py, 3 runs: 360 to 381 s each on 16 vCPUs (AMD EPYC).", "the scattering's phase shifts, for any resonances, 3 runs: 115 to 118 s each on 16 vCPUs (AMD EPYC).", "HSE06 relaxation in VASP (63 atoms): 701 s on 16 vCPUs (AMD EPYC).", "HSE06 force constants in VASP (63 atoms): 1,328 s on 16 vCPUs (AMD EPYC).", "PBEsol relaxation in VASP (63 atoms): 102 s on 16 vCPUs (AMD EPYC).", "PBEsol force constants in VASP (63 atoms): 247 s on 16 vCPUs (AMD EPYC)."]}